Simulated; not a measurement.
{"formula": "CsNiThSe3", "space_group": "P-1", "property": "altermagnetism and spin splitting", "method": {"name": "r²SCAN+rVV10", "program": "dft", "known_error": "Its classing of a given order agreed with a second analysis for all 137 antiferromagnets in our tests, so it is as sure as the calculated order and structure."}, "notes": ["These values belong to the calculated collinear order, which may well not be the real one, and another order would have others.", "The values leave out spin–orbit coupling.", "The remaining notes are on the crystal's structure and ground state.", "r²SCAN's large moments can open a gap in a chalcogenide or pnictide of Fe, Co or Ni that is really a metal, as FeSe is, though a real gap may also be over twice as wide.", "r²SCAN+rVV10 can choose the wrong magnetic order, or give one to a crystal that really has none."], "structure": {"cell": {"a": 4.176, "b": 9.775, "c": 9.903, "alpha": 68.09, "beta": 89.89, "gamma": 89.2}, "sites": [["Cs", "2i", 0.239, 0.2867, 0.2476], ["Ni", "2i", 0.1935, 0.4234, 0.5854], ["Th", "2i", 0.2549, 0.811, 0.1676], ["Se", "2i", 0.2406, 0.3841, 0.8493], ["Se", "2i", 0.2514, 0.9712, 0.8439], ["Se", "2i", 0.2826, 0.6854, 0.4741]], "relaxed_in": "r²SCAN+rVV10", "starting_structure": "a calculated one from the Alexandria database"}, "values": {"is_altermagnet": false, "largest_spin_moment_within_a_sphere_μB": 0.9}, "ground_state": {"method": "r²SCAN+rVV10", "program": "dft", "energy_above_hull_meV_per_atom": 48, "magnetic_order": "antiferromagnetic"}, "notes_on_the_results": {"notes": ["In the calculated order, spins are parallel out to 2.40 Å, and opposed in all of the Ni–Ni pairs at 3.14 Å and in all at 4.18 Å. The real crystal's pattern can be another.", "It isn't an altermagnet, since a translation takes one spin's atoms to the other's, which makes the two spins' bands the same at every k-point. None of the orders that were searched is one.", "The remaining notes are on the crystal's structure and ground state.", "The crystal's relaxation began in space group P2_1/m with 12 atoms in the primitive cell, and didn't keep that symmetry."]}}